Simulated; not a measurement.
{"formula": "Ag2AlSbTe4", "space_group": "I-4", "property": "Mössbauer parameters", "of": {"nucleus": "121Sb"}, "method": {"name": "r²SCAN+rVV10", "program": "dft", "known_error": "In our tests its isomer shifts missed 16 measured ones by 0.5 mm/s on average, and its quadrupole couplings missed 83 measured ones of various elements, three of them Sb's, by 10% in the median."}, "notes": ["The parameters are for atoms at rest. Velocities are for the γ ray of 37.13 keV. The coupling is eQVzz, for the ground level's tabulated quadrupole moment Q of −543 mb (Stone, IAEA, INDC(NDS)-0833, 2021).", "The isomer shift is against InSb, from the density at the nucleus by a straight line that is fitted to the measured shifts of 16 sites. In our tests that line put InSb itself at +0.47 mm/s, and not at zero. How well it ranks similar crystals hasn't been tested.", "Spin–orbit coupling is left out, which can move the gradients at and beside Sb and Te. In our tests it moved some heavy elements' by next to nothing, and Bi's in Bi₂Se₃ by over half.", "The remaining notes are on the crystal's structure and ground state.", "r²SCAN+rVV10 puts Cu's and Ag's filled d levels too high, so such a compound's gap is typically 0.6 to 1.1 eV too narrow, and can close.", "With spin–orbit coupling a gap in r²SCAN+rVV10 is usually too narrow, so it needn't be nearer the real one than the gap without."], "values": {"sites": {"Sb": {"isomer_shift_mm_per_s": -7.27, "quadrupole_coupling_mm_per_s": 0.66, "Vzz_1e21_V_per_m2": -1.51, "asymmetry": 0, "Vzz_axis": "along c"}}}, "structure": {"cell": {"a": 6.465, "c": 12.782}, "sites": [["Ag", "2a", 0, 0, 0], ["Ag", "2c", 0, 0.5, 0.25], ["Al", "2b", 0, 0, 0.5], ["Sb", "2d", 0, 0.5, 0.75], ["Te", "8g", 0.2242, 0.2533, 0.3861]], "relaxed_in": "r²SCAN+rVV10", "starting_structure": "a calculated one from the Alexandria database"}, "ground_state": {"method": "r²SCAN+rVV10", "program": "dft", "energy_above_hull_meV_per_atom": 121, "magnetic_order": "none"}, "notes_on_the_results": {"notes": ["By Löwdin's projections, Sb's valence shell holds 1.96 s and 2.67 p electrons, of which the p orbital along the axis of Vzz holds 0.91 electrons, and the two across it 0.88 each on average. These counts move charge from anions to cations, so they compare only between sites with like neighbours, and to about 0.03 electron. In our tests an imbalance of under 0.2 electron followed the gradient poorly. In a few test crystals an s electron was worth about −19 mm/s of shift, and a p electron +1."]}, "run_times": {"this_property": ["r²SCAN+rVV10 single point with electric field gradients (8 atoms, 128 k-points): 34 s on 4 vCPUs (AMD EPYC).", "r²SCAN+rVV10 single point (8 atoms, 128 k-points): 34 s on 4 vCPUs (AMD EPYC).", "Together these used 4.5 vCPU-minutes."]}}